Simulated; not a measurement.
{"formula": "LaGaO2S", "space_group": "P4mm", "property": "orbital make-up of the electronic states", "method": {"name": "r²SCAN, with Löwdin's projections of the states", "program": "our DFT code", "known_error": "In our tests on 61 crystals, our DFT code and VASP agreed within 0.05 eV on a centre and 1 point on a share nine times in ten, but another choice of orbitals often changes a share by 10 to 60% of itself, and typically moves a centre by 0.1 eV, or by 0.3 for an early metal's d and 0.7 for a metal's p."}, "notes": ["Our DFT code projects the states on free atoms' orbitals, made orthogonal by Löwdin's method, and our own script averages over energy, so counts and shares are approximate.", "A shell's centre is the mean energy of the middle 80% of its filled states, over all its element's atoms, and its marks are the means around their 10% and 90% points. Its count includes its share of the bonds, so a formally empty shell has one too.", "Energies are from the valence-band top, and states are counted down to −12 eV, or −17 for Ga 4s. A shell may have gaps between its marks, so its centre is a mean and needn't be a level. Weight in a distant band can pull a mark far out, and the centre too.", "The shares of the highest filled and the lowest empty state are means over any states that are degenerate with them. Those within 0.3 eV can differ, since a flatter band nearby can outweigh that state.", "The rest of the states lies in shells that aren't named, such as most elements' outer s, or in no orbital, as between the atoms. Most metals' empty p shells aren't projected on, so their neighbours' counts and shares take in part of that weight.", "The d shell of La is wide enough to take in part of the neighbours' states, so its weight in the filled states can be too high.", "The f shell of La is empty in the free atom, so its count is mixed in from other states, and its weight in the filled states depends much on the projection.", "The remaining notes are on the crystal's structure and ground state.", "The gap in r²SCAN is typically 20 to 30% too narrow, by our tests."], "caution": "Some of these results are doubtful; see the notes after them.", "structure": {"cell": {"a": 3.858, "c": 5.664}, "sites": [["La", "1a", 0, 0, 0], ["Ga", "1b", 0.5, 0.5, 0.3632], ["O", "2c", 0.5, 0, 0.2541], ["S", "1b", 0.5, 0.5, 0.7605]], "relaxed_in": "r²SCAN", "starting_structure": "a calculated one from the Open Quantum Materials Database"}, "values": {"filled_shells": {"La 5d": {"electrons_per_atom": 1.3, "centre_eV": -2.46, "lower_mark_eV": -7.1, "upper_mark_eV": -1.0}, "La 4f": {"electrons_per_atom": 0.2, "centre_eV": -1.57, "lower_mark_eV": -4.3, "upper_mark_eV": -0.5}, "Ga 4s": {"electrons_per_atom": 0.6, "centre_eV": -6.03, "lower_mark_eV": -10.8, "upper_mark_eV": -3.6}, "Ga 4p": {"electrons_per_atom": 1.0, "centre_eV": -3.95, "lower_mark_eV": -10.3, "upper_mark_eV": -1.8}, "O 2p": {"electrons_per_atom": 4.8, "centre_eV": -2.19, "lower_mark_eV": -4.8, "upper_mark_eV": -0.7}, "S 3p": {"electrons_per_atom": 4.7, "centre_eV": -1.4, "lower_mark_eV": -3.4, "upper_mark_eV": -0.4}}, "shares_within_0.3_eV_of_the_valence_band_top_percent": {"S 3p": 68, "O 2p": 24, "La 5d": 2, "La 4f": 2, "Ga 4p": 1, "the rest": 3}, "shares_within_0.3_eV_of_the_conduction_band_bottom_percent": {"Ga 4s": 53, "La 5d": 13, "Ga 4p": 6, "O 2p": 3, "S 3p": 2, "La 4f": 1, "the rest": 22}, "shares_of_the_highest_filled_state_percent": {"S 3p": 69, "O 2p": 26, "La 4f": 1, "La 5d": 1, "the rest": 3}, "shares_of_the_lowest_empty_state_percent": {"Ga 4s": 56, "La 5d": 12, "Ga 4p": 6, "S 3p": 1, "the rest": 24}}, "ground_state": {"method": "r²SCAN", "program": "our DFT code", "energy_above_hull_meV_per_atom": 80, "magnetic_order": "none"}, "notes_on_the_results": {"notes": ["What a shell has below the lowest energy that is counted, as in the 2s bands of N, O and F, is left out, so its count can be short. That limit may run through a band here, so the marks and centres of Ga 4p may depend on it."]}, "run_times": {"this_property": ["Our DFT code, r²SCAN single point with density of states (5 atoms, 245 k-points, 1,960-point k-mesh for the density of states): 14 s on 4 vCPUs (AMD EPYC)."]}}